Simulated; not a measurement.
{"formula": "Ca2MgO3", "space_group": "P-3m1", "property": "electric field gradients and quadrupole couplings", "method": {"name": "r²SCAN", "program": "dft", "known_error": "In our tests on 74 crystals, 83 quadrupole couplings of various elements lay typically 10% from the measured ones, and within 25% four times in five, though small ones can be far off."}, "notes": ["The gradients are for atoms at rest. Vzz is the tensor's principal value of largest size. A coupling is the size of eQVzz/h, for the isotope's tabulated quadrupole moment Q (Stone, IAEA, INDC(NDS)-0833, 2021). A site's number counts its element's sites in the structure's order.", "The remaining notes are on the crystal's structure and ground state.", "The gap in r²SCAN is typically 20 to 30% too narrow, by our tests."], "values": {"sites": {"Ca": {"Vzz_1e21_V_per_m2": -1.38, "asymmetry": 0.0, "isotope": "43Ca", "quadrupole_coupling_size_MHz": 1.36, "highest_NQR_line_MHz": 0.291}, "Mg": {"Vzz_1e21_V_per_m2": 0.68, "asymmetry": 0.0, "Vzz_axis": "along c", "isotope": "25Mg", "quadrupole_coupling_size_MHz": 3.29, "highest_NQR_line_MHz": 0.986}, "O1": {"Vzz_1e21_V_per_m2": 0.64, "asymmetry": 0.0, "isotope": "17O", "quadrupole_coupling_size_MHz": 0.395, "highest_NQR_line_MHz": 0.118}, "O2": {"Vzz_1e21_V_per_m2": -1.07, "asymmetry": 0.0, "isotope": "17O", "quadrupole_coupling_size_MHz": 0.664, "highest_NQR_line_MHz": 0.199}}}, "structure": {"cell": {"a": 3.257, "c": 7.999}, "sites": [["Ca", "2d", "1/3", "2/3", 0.323], ["Mg", "1a", 0, 0, 0], ["O", "1b", 0, 0, 0.5], ["O", "2d", "1/3", "2/3", 0.8536]], "relaxed_in": "r²SCAN", "starting_structure": "a calculated one from the Open Quantum Materials Database"}, "ground_state": {"method": "r²SCAN", "program": "dft", "energy_above_hull_meV_per_atom": 80, "magnetic_order": "none"}, "run_times": {"this_property": ["r²SCAN single point with electric field gradients (6 atoms, 576 k-points): 3 s on 4 vCPUs (AMD EPYC)."]}}